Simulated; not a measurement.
{"formula": "NbRhPdCu", "space_group": "I-4m2", "property": "relaxed structure and formation energy", "method": {"name": "r²SCAN", "program": "dft", "known_error": "On alloys and other crystals with few anions or none in our tests, it missed measured formation enthalpies by 0.05 eV per atom and volumes by 1.5% on average. Its competing phases and elements may have used any of our builds. Put on one zero, their energies agreed within 0.13 meV per atom in nine of ten, but about one magnetic run in fifty ended in another state."}, "notes": ["A learned potential took the relaxation's first steps, and DFT finished it. No distortion of lower symmetry was looked for, except any that an order of spins or orbitals brings, so the crystal may be unstable against one.", "In our tests the cohesive energies of 22 transition metals missed by 0.4 eV per atom on average, and a compound carries its elements' errors in proportion.", "The states at the Fermi level are averaged over about 0.1 eV.", "The formation energy is relative to bcc Nb, fcc Rh, fcc Pd (ferromagnetic in r²SCAN, unlike the real metal; the moments lower that metal by about 10 meV per Pd atom) and fcc Cu.", "Our list of phases has no other structure of this formula, so none was compared."], "structure": {"cell": {"a": 3.926, "c": 7.452}, "sites": [["Nb", "2a", 0, 0, 0], ["Rh", "2c", 0, 0.5, 0.25], ["Pd", "2d", 0, 0.5, 0.75], ["Cu", "2b", 0, 0, 0.5]], "relaxed_in": "r²SCAN", "before_relaxation": {"source": "a calculated one from the Alexandria database", "space_group": "I-4m2", "cell": {"a": 3.958, "c": 7.563}, "sites": [["Nb", "2a", 0, 0, 0], ["Rh", "2c", 0, 0.5, 0.25], ["Pd", "2d", 0, 0.5, 0.75], ["Cu", "2b", 0, 0, 0.5]]}}, "values": {"formation_energy_eV_per_atom": -0.376, "energy_above_hull_meV_per_atom": 0, "cohesive_energy_eV_per_atom": 5.34, "band_gap_eV": 0.0, "states_at_fermi_level_per_eV_per_atom": 0.44, "unenhanced_sommerfeld_coefficient_mJ_per_K2_per_mol_of_atoms": 1.05, "density_g_per_cm3": 10.58, "volume_Å3_per_atom": 14.36, "magnetic_order": "none", "dimensions_of_bonding": 3, "is_polar": false, "nearest_neighbours_Å": {"Nb–Pd": 2.71, "Nb–Rh": 2.71, "Rh–Cu": 2.71}, "neighbours": {"Nb": "4 Rh at 2.71 Å, 4 Pd at 2.71 Å and 4 Cu at 2.78 Å [cuboctahedron]", "Rh": "4 Nb at 2.71 Å, 4 Cu at 2.71 Å and 4 Pd at 2.78 Å [cuboctahedron]", "Pd": "4 Nb at 2.71 Å, 4 Cu at 2.71 Å and 4 Rh at 2.78 Å [cuboctahedron]", "Cu": "4 Rh at 2.71 Å, 4 Pd at 2.71 Å and 4 Nb at 2.78 Å [cuboctahedron]"}, "shortest_distances_of_other_pairs_Å": {"Nb–Nb": 3.93, "Rh–Rh": 3.93, "Pd–Pd": 3.93, "Cu–Cu": 3.93}, "lowest_mixture_of_other_formulas": [{"formula": "NbRh2Cu", "space_group": "Fm-3m", "share_of_atoms": 0.5, "formation_energy_eV_per_atom": -0.413, "structure_is_by_analogy": true}, {"formula": "NbPd2", "space_group": "Immm", "share_of_atoms": 0.375, "formation_energy_eV_per_atom": -0.436, "structure_is_from": "the Materials Project"}, {"formula": "Cu", "share_of_atoms": 0.125}], "energy_above_that_mixture_meV_per_atom": -6}, "notes_on_the_results": {"notes": ["The hull is built from a list of measured and predicted phases of these elements, in the same method. Most of those were relaxed by a learned potential and then loosely by DFT, which in a few left the potential's cell as it was. Where a further search of such a phase's structure and magnetic order ended lower and lowers the hull, that result counts.", "The relaxed crystal is itself among the listed phases, one from Alexandria.", "No lower state came from starting with parallel or opposed spins."]}, "run_times": {"relaxation_and_ground_state": ["The learned potential PET-MAD, first guess at the structure, which DFT may not use (4 atoms): 26 s on 4 vCPUs (AMD EPYC).", "r²SCAN single point, 8 runs: from 7 s (4 atoms, 600 k-points, light settings) to 36 s (8 atoms, 300 k-points, spin-polarised, light settings) on 4 vCPUs (AMD EPYC), summing to 2.1 min.", "r²SCAN relaxation (4 atoms, 800 k-points, 5 steps): 14 s on 4 vCPUs (AMD EPYC).", "r²SCAN relaxation (4 atoms, 3,456 k-points, 5 steps): 19 s on 16 vCPUs (AMD EPYC).", "r²SCAN single point with band energies (4 atoms, 800 k-points, bands at 301 k-points): 23 s on 4 vCPUs (AMD EPYC).", "Together these used 18 vCPU-minutes."]}}